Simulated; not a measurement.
{"formula": "LaY2PuS4", "space_group": "P2/m", "property": "magnetic ground state among collinear orders", "method": {"name": "r²SCAN", "program": "dft", "known_error": "On compounds of Ce, Yb and the actinides in our tests, it told rightly whether a magnet has a net moment or is an antiferromagnet in 29 of 41, and gave moments to 30 of 43 that have no magnetic order."}, "notes": ["The moments are spins alone, and a site's is that within a sphere whose radius is about 0.4 of its atom's shortest bond.", "The values with spin–orbit coupling rest on a further run, with no atom moved and the spins started along c. All the others leave it out. A small change in an actinide's spin doesn't show that the coupling matters little.", "A partly filled 5f shell has several states in r²SCAN, and a calculation can end in one that is up to 0.1 eV per atom above the lowest, with another gap and another ranking of the magnetic orders. In our tests, r²SCAN's volumes for metals with moments on plutonium ran from 6% too small to 10% too large.", "The moments on plutonium are the spins alone, without the orbital moment, which opposes the spin and is usually as large or larger. The real moments on plutonium, and their order, may be quite different, and in many such metals they vanish. With five 5f electrons plutonium's real moment is about 1 μB at most, and with six it is zero, so a larger spin here doesn't mean a larger real moment.", "The fillings of the 5f orbitals in these states weren't compared, so some of the difference between them may not be a coupling of the spins.", "DFT can miss strong correlation in the 5f bands of plutonium, so the real states at the Fermi level may be quite different.", "r²SCAN can give a metal moments that are too large, or that the real one lacks, and can choose the wrong order."], "caution": "Some of these results are doubtful; see the notes after them.", "structure": {"cell": {"a": 6.89, "b": 3.975, "c": 6.983, "beta": 109.2}, "sites": [["La", "1a", 0, 0, 0], ["Y", "1f", 0, 0.5, 0.5], ["Y", "1g", 0.5, 0, 0.5], ["Pu", "1e", 0.5, 0.5, 0], ["S", "2m", 0.2504, 0, 0.7368], ["S", "2n", 0.2605, 0.5, 0.2671]], "relaxed_in": "r²SCAN", "starting_structure": "a calculated one from the Alexandria database"}, "values": {"magnetic_order": "antiferromagnetic", "kind_of_order_is_decided_in_this_method": true, "net_moment_μB_per_formula_unit": 0.0, "site_moments_μB": {"Pu": [5.11, -5.11]}, "with_spin_orbit": {"sizes_of_spin_moments_μB": {"Pu": 4.91}}, "without_it_on_the_same_k_points": {"sizes_of_spin_moments_μB": {"Pu": 5.13}}, "list_of_orders": [{"order": "the ground state's order (spins opposed in none of the Pu–Pu pairs at 3.97 Å, all at 6.91 Å and all at 6.98 Å)", "energy_meV_per_magnetic_atom": -31}, {"order": "parallel spins", "energy_meV_per_magnetic_atom": 0}, {"order": "spins opposed in none of the Pu–Pu pairs at 3.97 Å, all at 6.91 Å and none at 6.98 Å", "energy_meV_per_magnetic_atom": 1.8}, {"order": "spins opposed in none of the Pu–Pu pairs at 3.97 Å, none at 6.91 Å and all at 6.98 Å", "energy_meV_per_magnetic_atom": 7.9}, {"order": "spins opposed in all of the Pu–Pu pairs at 3.97 Å, none at 6.91 Å and none at 6.98 Å", "energy_meV_per_magnetic_atom": 11.7}]}, "ground_state": {"method": "r²SCAN", "program": "dft", "energy_above_hull_meV_per_atom": 5}, "notes_on_the_results": {"notes": ["By their coarse meshes of k-points, the list's energies can be several meV off.", "Spins are parallel out to 3.98 Å, and opposed in all of the Pu–Pu pairs at 6.89 Å and in all at 6.98 Å. The spins form alternating (1 0 −1) layers, 5.7 Å apart.", "This is the lowest state found from eight collinear starts. The list's distances and energies, per Pu, are from rougher runs with fewer k-points, on the structure relaxed from parallel spins. With the two compared states relaxed and with the full k-points, this state lies 24 meV per Pu below parallel spins. The list leaves out further states, from +49 up."]}}